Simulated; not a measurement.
{"formula": "K2Hg3Br8", "space_group": "C2/m", "property": "effective masses", "method": {"name": "r²SCAN+rVV10 without spin–orbit coupling or phonons, as the bare bands' conductivity masses, averaged over each edge's carriers at 300 K", "program": "The DFT code and BoltzTraP2 26.3.1", "known_error": "In our tests against HSE06 with spin–orbit coupling, r²SCAN's mean masses were 8% off for the electrons of 12 semiconductors and 13% off for the holes of nine, which were mostly too light."}, "notes": ["A carrier's mass is the harmonic mean over directions.", "The distance to the next band is the least at one k-point, among the states within 0.1 eV of the edge.", "Spin–orbit coupling on its heavy atoms can change the masses markedly.", "Coordinates of k are in the reciprocal axes of the conventional cell.", "The remaining notes are on the crystal's structure and ground state.", "The gap of a halide in r²SCAN+rVV10 is typically 25 to 35% too narrow, by our tests."], "caution": "The crystal's structure or ground state is in some doubt; see the notes after the results.", "values": {"electron_mass_mₑ": 0.54, "electron_masses_by_direction_mₑ": {"at 23° from [101]": 0.41, "along b": 0.61, "at 24° from [10−1]": 0.69}, "electron_density_of_states_mass_mₑ": 0.53, "effective_density_of_conduction_states_at_300_K_per_cm3": 9.8e+18, "conduction_bottom_at": "Γ", "distance_to_the_next_conduction_band_eV": 0.74, "hole_mass_mₑ": 1.8, "hole_masses_by_direction_mₑ": {"along c": 1.3, "along b": 1.4, "normal to the bc plane": 9.2}, "hole_density_of_states_mass_mₑ": 2.1, "effective_density_of_valence_states_at_300_K_per_cm3": 7.9e+19, "valence_top_at": "zone-boundary point k = (0, 0, 0.5)", "distance_to_the_next_valence_band_eV": 0.15}, "structure": {"cell": {"a": 14.731, "b": 10.55, "c": 5.966, "beta": 103.94}, "sites": [["K", "4i", 0.2743, 0, 1.0368], ["Hg", "2a", 0, 0, 0], ["Hg", "4h", 0, 0.3042, 0.5], ["Br", "4i", 0.1195, 0, 0.37], ["Br", "4i", 0.3894, 0, 0.6202], ["Br", "8j", 0.1136, 0.2334, 0.8706]], "relaxed_in": "r²SCAN+rVV10", "starting_structure": "a calculated one from the Open Quantum Materials Database"}, "ground_state": {"method": "r²SCAN+rVV10", "program": "dft", "energy_above_hull_meV_per_atom": 39, "magnetic_order": "none"}, "notes_on_the_results": {"notes": ["The remaining notes are on the crystal's structure and ground state.", "The crystal's relaxation moved far from the starting structure."]}, "run_times": {"this_property": ["r²SCAN+rVV10 single point with band energies, 6 runs (13 atoms, 30 k-points): from 12 s (bands at 42 k-points) to 38 s (bands at 320 k-points) on 16 vCPUs (Intel Xeon), summing to 2.3 min.", "BoltzTraP2, band interpolation and Boltzmann transport (13 atoms, 7 bands, 569 irreducible k-points): 21 s on 4 vCPUs (AMD EPYC).", "Together these used 39 vCPU-minutes."]}}